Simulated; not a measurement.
{"formula": "Tl3VO4", "space_group": "Imm2", "property": "electronic permittivity and Born charges", "method": {"name": "HSE06 perturbation theory, with the ions held, on the structure from r²SCAN", "program": "dft", "known_error": "In our tests of HSE06 on 19 crystals without moments, the electronic permittivity was typically 2% from the measured one, and at worst 35% too low."}, "notes": ["The indices and the reflectance, at normal incidence, hold well below the gap and above the vibrations, and the polarisability is by Clausius and Mossotti's relation. A single permittivity is a mean over directions, and the single index and the reflectance follow from the mean electronic permittivity. The principal indices are listed lowest first, and the birefringence is their spread.", "Tensors have x along a and y in the plane of a and b, and a Born tensor is that of the atom at its site's listed position, with a row for each direction of the field. An element's sites are numbered in the structure's order.", "The structure's stability wasn't tested in HSE06.", "The values leave out spin–orbit coupling.", "The remaining notes are on the crystal's structure and ground state.", "A real form can lie above another if it is made at high pressure or temperature. DFT can also misrank two forms, as r²SCAN puts rutile above anatase, and hcp Co above bcc.", "In our tests on thirteen oxides of pentavalent V, the gap in r²SCAN was from 13% narrower than the measured one to 30% wider, and more often wider.", "With spin–orbit coupling a gap in r²SCAN is usually too narrow, so it needn't be nearer the real one than the gap without."], "values": {"electronic_permittivity": 4.95, "refractive_index": 2.23, "principal_refractive_indices": [2.167, 2.248, 2.26], "birefringence": 0.093, "reflectance_below_the_gap": 0.144, "electronic_polarisability_Å3_per_formula_unit": 21.4, "electronic_permittivity_tensor": [[5.11, 0, 0], [0, 5.05, 0], [0, 0, 4.7]], "born_charges_e": [{"site": "Tl1", "mean": 2.07, "tensor": [[1.75, 0, 0], [0, 2.22, 0], [0, 0, 2.24]]}, {"site": "Tl2", "mean": 1.91, "tensor": [[1.88, 0, 0], [0, 1.76, 0.12], [0, 0.17, 2.08]]}, {"site": "V", "mean": 4.18, "tensor": [[4.63, 0, 0], [0, 4.51, 0], [0, 0, 3.39]]}, {"site": "O1", "mean": -2.63, "tensor": [[-3.98, 0, -1.67], [0, -1.5, 0], [-1.28, 0, -2.41]]}, {"site": "O2", "mean": -2.4, "tensor": [[-1.09, 0, 0], [0, -3.62, 1.8], [0, 1.37, -2.49]]}]}, "structure": {"cell": {"a": 5.881, "b": 8.235, "c": 6.497}, "sites": [["Tl", "2a", 0, 0, 0], ["Tl", "4d", 0, 0.2351, 0.4724], ["V", "2b", 0, 0.5, 0.9577], ["O", "4c", 0.2545, 0, 0.311], ["O", "4d", 0, 0.3289, 0.1058]], "relaxed_in": "r²SCAN", "starting_structure": "a calculated one from the Materials Project"}, "ground_state": {"method": "r²SCAN", "program": "dft", "energy_above_hull_meV_per_atom": 7, "magnetic_order": "none"}, "notes_on_the_results": {"notes": ["The remaining notes are on the crystal's structure and ground state.", "The crystal lies 7 meV per atom above another structure of this formula, one from our own calculations in space group P6_3."]}, "run_times": {"this_property": ["HSE06 single point (8 atoms, 3×3×3 k-mesh): 9 s on 16 vCPUs (AMD EPYC).", "HSE06 DFPT permittivity and Born charges with their ground state (8 atoms, 3×3×3 k-mesh, further k-points of its own for the field's response): 29 s on 16 vCPUs (AMD EPYC).", "Together these used 10 vCPU-minutes."]}}